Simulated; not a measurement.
{"formula": "Cr4SnTe8", "space_group": "R-3m", "property": "plasma frequency and Fermi velocity", "method": {"name": "r²SCAN+rVV10", "program": "The DFT code and BoltzTraP2 26.3.1", "known_error": "In our tests on 28 metals, its plasma frequencies missed the measured ones by 13% in the median and were mostly too high, most of all in the magnets Fe and FeSn, at 1.7 and 2.6 times the measured."}, "notes": ["BoltzTraP2 interpolated the bands from 489 irreducible k-points. The sums over the Fermi surface are at 300 K, without spin–orbit coupling. The plasma frequency is Drude's, unscreened. All electrons are taken to have one mean free path λ, which isn't calculated. Correlations that make electrons heavier are left out.", "These are the figures of the magnetic order that is given, and can change much with that order.", "The remaining notes are on the crystal's structure and ground state.", "r²SCAN+rVV10 can give a metal moments that are too large, or that the real one lacks, and can choose the wrong order."], "structure": {"cell": {"a": 7.747, "c": 21.558}, "sites": [["Cr", "3a", 0, 0, 0], ["Cr", "9e", 0.5, 0, 0], ["Sn", "3b", 0, 0, 0.5], ["Te", "6c", 0, 0, 0.259], ["Te", "18h", 0.1671, 0.8329, 0.5947]], "relaxed_in": "r²SCAN+rVV10", "starting_structure": "a calculated one from the Alexandria database"}, "values": {"plasma_frequency_eV": 2.32, "rms_fermi_velocity_1e5_m_per_s": 4.11, "resistivity_times_mean_free_path_1e-16_ohm_m2": 41.9, "lowest_plasma_frequency_eV": 1.51, "highest_plasma_frequency_eV": 2.64, "resistivity_times_mean_free_path_along_best_axis_1e-16_ohm_m2": 33.1, "resistivity_times_mean_free_path_along_worst_axis_1e-16_ohm_m2": 90.1, "spin_polarisation_of_current_percent": -6}, "ground_state": {"method": "r²SCAN+rVV10", "program": "dft", "energy_above_hull_meV_per_atom": 56, "magnetic_order": "ferromagnetic"}, "notes_on_the_results": {"notes": ["The plasma frequency is 2.64 eV in the ab plane and 1.51 along c, with a root mean square of 2.32.", "The resistivity times λ is 33.1 × 10⁻¹⁶ Ω m² in the ab plane and 90.1 along c, with a harmonic mean of 41.9.", "The mean plasma frequency is 1.59 eV for the majority spin and 1.69 eV for the minority spin, which add in squares. In these sums the two spins have 0.25 and 0.10 states per eV and atom, with root-mean-square velocities of 3.36 and 5.51 × 10⁵ m/s. With one relaxation time, the current's spin polarisation is 6%, in favour of the minority spin."]}, "run_times": {"this_property": ["r²SCAN+rVV10 single point with band energies, 7 runs (13 atoms, 400 k-points, spin-polarised): from 38 s (bands at 72 k-points) to 87 s (bands at 489 k-points) on 16 vCPUs, summing to 6.8 min.", "BoltzTraP2, band interpolation and Boltzmann transport, 4 runs (13 atoms, 9 bands): from 4 s (72 irreducible k-points) to 8 s (489 irreducible k-points) on 4 vCPUs (Intel Xeon), summing to 21 s.", "Together these used 1.9 vCPU-hours."]}}